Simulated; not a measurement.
{"series": "Reduction of Ru(III) with 1 × L, at a net charge of +3, to Ru(II), with no proton", "what_changes": "the ligand L", "about": "These values are gathered from the members' own records, and the series may have further members that aren't given here. A pair of members is compared in the methods that have both. The methods disagree on it if two put it in opposite orders, each by more than any stated margin, and it's otherwise too close to tell if one is within that margin. Signs are counted likewise. A percentage is null where the mean size is within the margin. Agreement between methods doesn't show that they're right.", "quantities": [{"quantity": "standard potential against the hydrogen electrode, in V, with 12 outer waters", "methods_and_checks": ["Single points in def2-TZVPD and SMD water, with any CCSD(T) in a local approximation (DLPNO) and near its basis limit, on B3LYP-D4's structures and vibrations of the lowest forms that a learned potential proposed, at 25 °C. Any CCSD(T) has ωB97M-V's outer waters. All methods share their arrangements, which scatter by about 6 kJ/mol a solute, so small differences between members may be chance. Against 76 potentials that were measured, or follow from measured constants, ωB97M-V's values with 12 outer waters were 0.20 V off on average (34% of their mean size), with a mean error of +0.12. The other methods' average misses were: PBE0-D3(BJ) 0.19, r²SCAN-D4 0.31, CCSD(T) 0.08 (on 12). Between like-charged cases that differ only in the ion or the ligand, the 104 changes were off by 35% of their measured mean size, and 96% of the 83 of 0.2 V or more had the right sign. Within one oxidation state, the 46 changes were off by 14% of their measured mean size, and 100% of the 35 of 0.2 V or more had the right sign. The check of ωB97M-V, whose marks were 0.3 V, 50% and 85%, was passed."], "members": [{"member": "1,2,4-triazole", "note": "[Ru(C₂H₃N₃)(H₂O)₅]³⁺ + e⁻ ⇌ [Ru(C₂H₃N₃)(H₂O)₅]²⁺.", "ωB97M-V": 0.37, "PBE0-D3(BJ)": 0.26, "r²SCAN-D4": -0.02}, {"member": "ammonia", "note": "[Ru(NH₃)(H₂O)₅]³⁺ + e⁻ ⇌ [Ru(NH₃)(H₂O)₅]²⁺.", "ωB97M-V": 0.23, "PBE0-D3(BJ)": 0.09, "r²SCAN-D4": -0.25}, {"member": "benzotriazole", "note": "[Ru(C₆H₅N₃)(H₂O)₅]³⁺ + e⁻ ⇌ [Ru(C₆H₅N₃)(H₂O)₅]²⁺. Its record lists a doubt.", "ωB97M-V": 0.44, "PBE0-D3(BJ)": 0.49, "r²SCAN-D4": 0.23}, {"member": "ethanolamine", "note": "[Ru(C₂H₇NO)(H₂O)₄]³⁺ + e⁻ ⇌ [Ru(C₂H₇NO)(H₂O)₄]²⁺.", "ωB97M-V": 0.2, "PBE0-D3(BJ)": 0.06, "r²SCAN-D4": -0.29}, {"member": "ethylenediamine", "note": "[Ru(C₂H₈N₂)(H₂O)₄]³⁺ + e⁻ ⇌ [Ru(C₂H₈N₂)(H₂O)₄]²⁺.", "ωB97M-V": 0.14, "PBE0-D3(BJ)": 0.03, "r²SCAN-D4": -0.34}, {"member": "hydroxylamine", "note": "[Ru(NH₂OH)(H₂O)₅]³⁺ + e⁻ ⇌ [Ru(NH₂OH)(H₂O)₅]²⁺.", "ωB97M-V": 0.43, "PBE0-D3(BJ)": 0.26, "r²SCAN-D4": -0.03}, {"member": "imidazole", "note": "[Ru(C₃H₄N₂)(H₂O)₅]³⁺ + e⁻ ⇌ [Ru(C₃H₄N₂)(H₂O)₅]²⁺.", "ωB97M-V": 0.41, "PBE0-D3(BJ)": 0.31, "r²SCAN-D4": -0.04}, {"member": "pyrazole", "note": "[Ru(C₃H₄N₂)(H₂O)₅]³⁺ + e⁻ ⇌ [Ru(C₃H₄N₂)(H₂O)₅]²⁺.", "ωB97M-V": 0.4, "PBE0-D3(BJ)": 0.24, "r²SCAN-D4": -0.02}], "agreement": {"margin": 0.05, "all methods": {"on_each_member's_sign": {"agree": 1, "disagree": 3, "too_close_to_tell": 4}, "on_each_pair's_order": {"agree": 17, "disagree": 0, "too_close_to_tell": 11}}, "PBE0-D3(BJ) against ωB97M-V": {"on_each_member's_sign": {"agree": 7, "disagree": 0, "too_close_to_tell": 1}, "on_each_pair's_order": {"agree": 17, "disagree": 0, "too_close_to_tell": 11}, "mean_difference": -0.11, "mean_absolute_difference_as_percent_of_the_mean_size": 37.4, "mean_absolute_difference_in_changes_between_members_as_percent_of_their_mean_size": 51.3}, "r²SCAN-D4 against ωB97M-V": {"on_each_member's_sign": {"agree": 1, "disagree": 3, "too_close_to_tell": 4}, "on_each_pair's_order": {"agree": 17, "disagree": 0, "too_close_to_tell": 11}, "mean_difference": -0.422, "mean_absolute_difference_as_percent_of_the_mean_size": 129.0, "mean_absolute_difference_in_changes_between_members_as_percent_of_their_mean_size": 68.1}}}, {"quantity": "standard potential against the hydrogen electrode, in V, with no outer waters", "methods_and_checks": ["Single points in def2-TZVPD and SMD water, with any CCSD(T) in a local approximation (DLPNO) and near its basis limit, on B3LYP-D4's structures and vibrations of the lowest forms that a learned potential proposed, at 25 °C. Each species' form was chosen by ωB97M-V, allowing for outer waters, and so needn't be its lowest without them, or in another method. Against 76 potentials that were measured, or follow from measured constants, ωB97M-V's values with no outer waters were 0.47 V off on average (83% of their mean size), with a mean error of +0.43. The other methods' average misses were: PBE0-D3(BJ) 0.36, r²SCAN-D4 0.27, LC-ωPBE-D3(BJ) 0.44, CCSD(T) 0.29 (on 12). Between like-charged cases that differ only in the ion or the ligand, the 104 changes were off by 29% of their measured mean size, and 99% of the 83 of 0.2 V or more had the right sign. Within one oxidation state, the 46 changes were off by 18% of their measured mean size, and 100% of the 35 of 0.2 V or more had the right sign. The check of ωB97M-V, whose marks were 0.3 V, 50% and 85%, was missed."], "members": [{"member": "1,2,4-triazole", "note": "[Ru(C₂H₃N₃)(H₂O)₅]³⁺ + e⁻ ⇌ [Ru(C₂H₃N₃)(H₂O)₅]²⁺.", "ωB97M-V": 1.03, "PBE0-D3(BJ)": 0.73, "r²SCAN-D4": 0.51, "LC-ωPBE-D3(BJ)": 0.71}, {"member": "ammonia", "note": "[Ru(NH₃)(H₂O)₅]³⁺ + e⁻ ⇌ [Ru(NH₃)(H₂O)₅]²⁺.", "ωB97M-V": 0.99, "PBE0-D3(BJ)": 0.64, "r²SCAN-D4": 0.36, "LC-ωPBE-D3(BJ)": 0.65}, {"member": "benzotriazole", "note": "[Ru(C₆H₅N₃)(H₂O)₅]³⁺ + e⁻ ⇌ [Ru(C₆H₅N₃)(H₂O)₅]²⁺. Its record lists a doubt.", "ωB97M-V": 1.13, "PBE0-D3(BJ)": 0.86, "r²SCAN-D4": 0.69, "LC-ωPBE-D3(BJ)": 0.83}, {"member": "ethanolamine", "note": "[Ru(C₂H₇NO)(H₂O)₄]³⁺ + e⁻ ⇌ [Ru(C₂H₇NO)(H₂O)₄]²⁺.", "ωB97M-V": 0.93, "PBE0-D3(BJ)": 0.59, "r²SCAN-D4": 0.31, "LC-ωPBE-D3(BJ)": 0.61}, {"member": "ethylenediamine", "note": "[Ru(C₂H₈N₂)(H₂O)₄]³⁺ + e⁻ ⇌ [Ru(C₂H₈N₂)(H₂O)₄]²⁺.", "ωB97M-V": 0.75, "PBE0-D3(BJ)": 0.44, "r²SCAN-D4": 0.18, "LC-ωPBE-D3(BJ)": 0.44}, {"member": "hydroxylamine", "note": "[Ru(NH₂OH)(H₂O)₅]³⁺ + e⁻ ⇌ [Ru(NH₂OH)(H₂O)₅]²⁺.", "ωB97M-V": 1.08, "PBE0-D3(BJ)": 0.76, "r²SCAN-D4": 0.5, "LC-ωPBE-D3(BJ)": 0.75}, {"member": "imidazole", "note": "[Ru(C₃H₄N₂)(H₂O)₅]³⁺ + e⁻ ⇌ [Ru(C₃H₄N₂)(H₂O)₅]²⁺.", "ωB97M-V": 0.97, "PBE0-D3(BJ)": 0.67, "r²SCAN-D4": 0.42, "LC-ωPBE-D3(BJ)": 0.67}, {"member": "pyrazole", "note": "[Ru(C₃H₄N₂)(H₂O)₅]³⁺ + e⁻ ⇌ [Ru(C₃H₄N₂)(H₂O)₅]²⁺.", "ωB97M-V": 1.03, "PBE0-D3(BJ)": 0.72, "r²SCAN-D4": 0.47, "LC-ωPBE-D3(BJ)": 0.74}], "agreement": {"margin": 0.05, "all methods": {"on_each_member's_sign": {"agree": 8, "disagree": 0}, "on_each_pair's_order": {"agree": 17, "disagree": 0, "too_close_to_tell": 11}}, "PBE0-D3(BJ) against ωB97M-V": {"on_each_member's_sign": {"agree": 8, "disagree": 0}, "on_each_pair's_order": {"agree": 18, "disagree": 0, "too_close_to_tell": 10}, "mean_difference": -0.312, "mean_absolute_difference_as_percent_of_the_mean_size": 31.6, "mean_absolute_difference_in_changes_between_members_as_percent_of_their_mean_size": 22.6}, "r²SCAN-D4 against ωB97M-V": {"on_each_member's_sign": {"agree": 8, "disagree": 0}, "on_each_pair's_order": {"agree": 18, "disagree": 0, "too_close_to_tell": 10}, "mean_difference": -0.559, "mean_absolute_difference_as_percent_of_the_mean_size": 56.5, "mean_absolute_difference_in_changes_between_members_as_percent_of_their_mean_size": 53.2}, "LC-ωPBE-D3(BJ) against ωB97M-V": {"on_each_member's_sign": {"agree": 8, "disagree": 0}, "on_each_pair's_order": {"agree": 18, "disagree": 0, "too_close_to_tell": 10}, "mean_difference": -0.314, "mean_absolute_difference_as_percent_of_the_mean_size": 31.7, "mean_absolute_difference_in_changes_between_members_as_percent_of_their_mean_size": 15.7}}}]}